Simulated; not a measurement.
{"formula": "Sr2IrO4", "space_group": "I4_1/acd", "property": "dilute substitutional solute", "of": {"solute": "Te"}, "method": {"name": "r²SCAN supercell, relaxed in a fixed cell and corrected for its strain", "program": "dft", "known_error": "In pure non-magnetic metals, plain r²SCAN missed 22 measured heats of solution by 0.13 eV on average and up to 0.5, 32 changes of volume by 0.6 Å³ and up to 3.8, with transition metals' the worst, and 18 bindings with a vacancy by 0.07 eV and up to 0.2, and all three heats at saturation were 0.3 to 0.7 eV too high; no compound was checked; no magnet was checked in this functional."}, "notes": ["One atom of Te took the place of one of Ir or Sr or O in a ferromagnetic supercell of 112 atoms that repeats every 10.9 Å, and the atoms were relaxed in the fixed cell. Each of four unlike sites was calculated.", "An element's sites are numbered in the order in which the structure lists them.", "The values leave out spin–orbit coupling.", "The remaining notes are on the crystal's structure and ground state.", "Without a U, r²SCAN can turn an insulating oxide or halide with moments into a metal.", "The magnetic orders were compared without spin–orbit coupling, which is strong on Ir, and can change which is lowest.", "r²SCAN can give a metal moments that are too large, or that the real one lacks, and can choose the wrong order."], "caution": "The crystal's structure or ground state is in some doubt; see the notes after the results.", "values": {"replaces": "Ir", "heat_of_solution_from_its_element_eV": -0.75, "chemical_potential_of_the_replaced_atom_for_that_heat_from_its_element_eV": -0.06, "heat_of_solution_at_saturation_eV": 1.81, "change_of_volume_Å3_per_solute_atom": 6.5}, "structure": {"origin_choice": 2, "cell": {"a": 5.475, "c": 25.923}, "sites": [["Sr", "16d", 0, 0.25, 0.0504], ["Ir", "8a", 0, 0.25, 0.375], ["O", "16d", 0, 0.25, 0.2952], ["O", "16f", 0.1963, 0.4463, 0.125]], "relaxed_in": "r²SCAN", "starting_structure": "a measured one from the Crystallography Open Database"}, "ground_state": {"method": "r²SCAN", "program": "dft", "energy_above_hull_meV_per_atom": 7, "magnetic_order": "ferromagnetic", "kind_of_order_is_decided_in_this_method": false}, "notes_on_the_results": {"notes": ["Its heat of solution on Ir is −0.75 eV, counted from trigonal Te (space group P3_121), so dissolving it gives off heat. That is for the growth of the host that favours the solute most, with a chemical potential, counted from the element at 0 K, of −0.06 eV for Ir, in equilibrium with solid Sr₇Ir₄O₁₅ (structure by analogy), solid Sr₄IrO₆ from the Materials Project and solid Sr₃IrO₆ (structure by analogy). The heat would be 2.09 eV on Sr, 3.60 eV on O1 and 4.87 eV on O2, in the growth that favours each. So those differences needn't be site preferences. The Te prefers the site of Ir to that of Sr by 2.83 eV where the host is grown poorest in Ir or Sr, and the site of Ir to that of Sr by 2.80 eV where it is poorest in O. At saturation the heat on Ir is 1.81 eV, with chemical potentials, counted from the elements at 0 K, of −2.49 eV for Te and 0.00 eV for Ir, in equilibrium with elemental Ir, solid Sr₇Ir₄O₁₅ (structure by analogy), solid Sr₄IrO₆ from the Materials Project and solid Sr₃TeO₆ from the Materials Project. That heat depends on how stable solid Sr₇Ir₄O₁₅ really is, for which only a predicted structure was used. The higher the heat at saturation, the less dissolves.", "With the Te on Ir, relaxing moves the nearest atoms: 6 O by 0.08 Å inwards on average. The Te stays on the site, and as nearest neighbours has 6 O at 1.92 to 1.96 Å. By the cell's stress and the host's bulk modulus, each atom of Te would swell the crystal by 6.5 Å³, or 47% of a mean atom's volume. The Te has next to no moment. It changes the crystal's net moment by −2.84 μB.", "On Sr the Te would change the volume by −1.2 Å³, has a moment of 0.13 μB against the host's, and has 7 O at 2.15 to 2.89 Å. On O1 it would change the volume by +23.9 Å³, has next to no moment, and has 1 Ir at 2.52 Å and 3 Sr at 2.78 to 3.01 Å. On O2 it would change the volume by +25.9 Å³, ends 1.34 Å off the site, has next to no moment, and has 2 Ir at 2.46 Å, 2 O at 2.64 Å and 1 Sr at 2.87 Å.", "No site between the atoms was calculated. Each cell was relaxed again after the Te had been pushed 0.3 Å off its place, so that no symmetry could hold it. That gained no more than 0.02 eV. A lower form may still have been missed. Zero-point motion and the entropy of vibrations are left out.", "The remaining notes are on the crystal's structure and ground state.", "The magnetic order is undecided, since the lowest states are too close to rank with confidence.", "The Ir ions lie on a symmetry axis and, by a rough count from the net moment, may have their d level partly filled. Uniform strains that split it led to no clearly lower state, but no run started from a Jahn–Teller distortion that alternates from ion to ion. So r²SCAN could have missed a gap that needs such a distortion, or an order of the orbitals or charges.", "The ground state's Fermi level lies about 0.7 eV below a gap of about 0.8 eV, with 4 holes between them for every 28 atoms.", "Spin–orbit coupling takes the ground state's largest spin moment from 0.46 to 0.09 μB."]}, "run_times": {"this_property": ["Choice of a supercell, 2 runs: 1 to 2 s each on 16 vCPUs (AMD EPYC).", "r²SCAN single point (28 atoms, 384 k-points, spin-polarised): 78 s on 16 vCPUs (AMD EPYC).", "r²SCAN single point, 2 runs (28 atoms, 384 k-points, spin-polarised): 63 to 76 s each on 16 vCPUs (AMD EPYC).", "r²SCAN single point, 4 runs (112 atoms, 96 k-points, spin-polarised): 8.0 to 9.5 min each on 32 vCPUs (AMD EPYC), summing to 35 min.", "r²SCAN relaxation in a fixed cell, 12 runs (112 atoms, 12 k-points, spin-polarised): from 3.0 min (5 steps) to 12 min (19 steps) on 16 vCPUs (AMD EPYC), summing to 60 min.", "Together these used 35 vCPU-hours.", "Its runs, timed or not, include those on the perfect crystal, but not any shared ones behind its elements' energies and its competing phases."]}}